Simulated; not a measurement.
{"material": "amorphous Al₅₆B₄₄ oxynitride with 39% N", "family": "silicate glasses and oxynitrides", "design": {"base": "B", "second": "Al", "second_percent": 56, "third": null, "third_percent": 0, "fourth": null, "fourth_percent": 0, "nitrogen": 39}, "nominal_atomic_percent": {"Al": 24.83, "B": 19.51, "N": 21.71, "O": 33.95}, "method": "One cell of this glass, which learned potentials quenched from the melt and DFT then relaxed. One cell's values scatter about the glass's. Springs kept the hot anions from pairing. So fast a quench leaves more disorder than a real glass has, and the composition may really crystallise or unmix. VASP then calculated the cells in r²SCAN+rVV10 at one k-point, without spin. A cell counts as relaxed if no force is over 0.15 eV/Å. A learned potential proposes how the ions follow a strain or a field, and directions in which it slides are pinned. That can leave one cell's modulus a fifth too high. The moduli are Voigt's averages, an upper bound. Neighbours are counted within 1.32 times the cation's usual distance to its three nearest anions, and their means are over the cations. The mean bond length averages each kind of bond's median. The formation energy is from the elements' crystals and molecules, whose runs had their own cutoff and k-meshes, with no correction. The electrons' responses are plain r²SCAN's. The spectrum is of independent electrons on a finer mesh, with the empty bands raised by HSE06's shift. Tauc's line is fitted where α is 30,000 to 200,000 per cm, and no gap is given where it ends well below the cells' lowest transitions. The index is at 633 nm, from ε∞ in a finite field, with that spectrum's dispersion.", "check_against_measurements": {"summary": "Against measurements on dense films and bulk glasses of oxides and oxynitrides, this method's mean error, and its root-mean-square error in a change, were: density 1% low and 5% (45 cases); Young's modulus 18% low and 21% (29 cases); index 1% high and 3% (34 cases); dielectric constant κ 3% low and 37% (76 cases); Tauc gap 13% low and 23% (31 cases, and 1 with no value). Over amorphous materials of all sorts, they were 1% high and 2% for 50 bond lengths, and 1% high and 13% for 53 coordination numbers. No formation energy or thermal conductivity was compared.", "properties": {"density": {"bar": "met", "least_change_taken_as_resolved": "12%"}, "Young's modulus": {"bar": "missed, with an error in a change of 21% (23% among films), against a bar of 11% and 64% for predicting no change", "least_change_taken_as_resolved": "26%"}, "refractive index": {"bar": "missed, with an error in a change of 4.1% among films, against a bar of 3.5% and 19% for predicting no change", "least_change_taken_as_resolved": "7%"}, "dielectric constant κ": {"bar": "missed, with an error in a change of 37% (45% among films), against a bar of 15% and 90% for predicting no change", "least_change_taken_as_resolved": "57%"}, "Tauc gap": {"bar": "missed, with an error in a change of 23%, against a bar of 9% and 39% for predicting no change", "least_change_taken_as_resolved": "26%"}, "mean bond length": {"bar": "missed, with an error in a change of 2.7% among films, against a bar of 2% and 22% for predicting no change", "least_change_taken_as_resolved": "4%"}, "mean coordination number": {"bar": "missed, with an error in a change of 13% (15% among films), against a bar of 10% and 69% for predicting no change", "least_change_taken_as_resolved": "17%"}}}, "caution": "Some of these results are doubtful; see the notes after them.", "atoms_in_the_cell": {"Al": 24, "B": 19, "N": 21, "O": 33}, "density_g_per_cm3": 2.567, "youngs_modulus_gpa": 119.434, "mean_coordination": 3.721, "mean_bond_length_angstrom": 1.688, "formation_energy_ev_per_atom": -2.149, "bulk_modulus_gpa": 87.462, "shear_modulus_gpa": 46.932, "failures": [], "structure_from_the_learned_potential": {"cubic_cell_side_angstrom": 10.255, "positions_angstrom": {"Al": [[5.179, 7.078, 8.799], [6.516, 4.849, 2.668], [6.642, 8.981, 7.653], [2.695, 2.333, 9.382], [7.134, 2.766, 5.289], [5.796, 2.81, 0.321], [3.81, 4.43, 2.405], [9.288, 0.398, 7.981], [8.633, 3.684, 7.82], [8.344, 10.136, 5.036], [0.611, 8.681, 9.956], [9.917, 6.23, 9.803], [3.798, 8.27, 6.017], [3.52, 5.245, 6.157], [1.805, 0.09, 7.479], [3.605, 8.371, 1.01], [5.415, 0.217, 5.903], [0.797, 4.252, 4.082], [1.601, 7.22, 7.569], [0.216, 1.223, 5.104], [4.738, 0.741, 9.131], [8.389, 2.44, 3.1], [2.76, 5.943, 9.534], [1.26, 3.311, 6.975]], "B": [[4.869, 6.698, 4.194], [7.854, 4.445, 10.053], [6.837, 8.535, 4.459], [7.281, 6.228, 8.704], [1.544, 4.87, 1.434], [7.424, 0.502, 1.106], [4.211, 9.541, 3.505], [0.207, 9.035, 3.424], [4.703, 2.377, 4.41], [6.031, 4.611, 7.128], [2.584, 0.228, 0.625], [8.927, 5.285, 3.68], [9.408, 4.558, 1.675], [7.98, 8.612, 9.865], [5.056, 0.379, 1.391], [0.247, 7.06, 5.018], [8.421, 8.967, 2.254], [10.061, 5.488, 6.126], [2.522, 3.034, 4.53]], "N": [[7.013, 7.603, 9.131], [0.213, 5.088, 0.934], [3.726, 2.967, 3.691], [4.104, 9.68, 4.925], [3.836, 6.692, 5.142], [2.251, 4.044, 5.514], [9.961, 4.238, 6.707], [1.233, 7.011, 9.341], [9.963, 5.735, 4.587], [6.127, 1.019, 0.627], [7.862, 9.065, 3.593], [6.138, 5.639, 8.087], [9.472, 4.015, 3.011], [8.622, 1.741, 4.776], [0.288, 6.805, 6.43], [6.884, 9.273, 5.792], [4.056, 7.027, 10.19], [5.574, 1.868, 5.252], [4.027, 10.148, 0.479], [8.47, 5.321, 9.058], [7.747, 9.331, 0.985]], "O": [[9.621, 10.154, 6.286], [8.059, 4.602, 1.176], [7.789, 5.873, 3.384], [5.358, 4.012, 1.514], [8.244, 1.392, 1.754], [5.696, 0.326, 7.726], [4.998, 0.242, 2.744], [2.95, 6.001, 7.696], [3.698, 8.517, 2.74], [4.947, 8.189, 7.439], [1.882, 3.578, 8.565], [9.264, 7.902, 10.026], [9.076, 2.077, 8.204], [4.952, 5.645, 3.208], [2.703, 4.739, 0.688], [1.263, 1.533, 6.555], [0.702, 8.054, 4.265], [1.295, 2.466, 4.112], [6.94, 3.413, 3.607], [0.334, 0.053, 3.79], [2.056, 1.449, 0.521], [9.803, 8.686, 2.238], [7.115, 3.438, 9.621], [7.192, 3.83, 6.738], [4.93, 4.298, 6.45], [0.535, 9.945, 8.698], [3.083, 0.872, 8.351], [1.943, 4.786, 2.763], [5.952, 7.554, 4.128], [4.442, 2.517, 9.541], [2.307, 8.724, 6.965], [1.898, 9.264, 0.761], [8.037, 9.633, 8.701]]}}, "structure_relaxed_by_dft": {"cubic_cell_side_angstrom": 10.272, "positions_angstrom": {"Al": [[5.186, 7.102, 8.798], [6.529, 4.857, 2.678], [6.651, 9.004, 7.669], [2.686, 2.338, 9.404], [7.161, 2.78, 5.307], [5.805, 2.81, 0.315], [3.829, 4.415, 2.422], [9.297, 0.398, 8.001], [8.654, 3.691, 7.835], [8.364, 10.155, 5.049], [0.607, 8.702, 9.964], [9.935, 6.249, 9.827], [3.8, 8.287, 6.034], [3.518, 5.255, 6.168], [1.806, 0.092, 7.489], [3.59, 8.392, 1.017], [5.42, 0.226, 5.922], [0.811, 4.252, 4.067], [1.596, 7.236, 7.586], [0.225, 1.226, 5.102], [4.733, 0.75, 9.153], [8.416, 2.443, 3.107], [2.78, 5.972, 9.547], [1.252, 3.313, 6.973]], "B": [[4.871, 6.711, 4.202], [7.862, 4.451, 10.058], [6.848, 8.554, 4.46], [7.288, 6.24, 8.721], [1.553, 4.884, 1.422], [7.434, 0.504, 1.108], [4.208, 9.556, 3.521], [0.217, 9.035, 3.438], [4.738, 2.372, 4.406], [6.036, 4.616, 7.152], [2.575, 0.237, 0.637], [8.953, 5.298, 3.669], [9.427, 4.553, 1.666], [7.987, 8.63, 9.886], [5.066, 0.376, 1.392], [0.246, 7.068, 5.04], [8.443, 8.98, 2.262], [10.079, 5.488, 6.131], [2.535, 3.03, 4.542]], "N": [[7.025, 7.62, 9.147], [0.218, 5.091, 0.929], [3.74, 2.951, 3.702], [4.105, 9.707, 4.94], [3.844, 6.704, 5.153], [2.254, 4.049, 5.518], [9.968, 4.238, 6.705], [1.242, 7.028, 9.367], [9.992, 5.741, 4.581], [6.137, 1.018, 0.623], [7.886, 9.077, 3.604], [6.141, 5.653, 8.11], [9.503, 4.015, 3.004], [8.644, 1.749, 4.793], [0.274, 6.811, 6.455], [6.891, 9.295, 5.801], [4.067, 7.066, 10.195], [5.601, 1.876, 5.269], [4.019, 10.179, 0.49], [8.487, 5.335, 9.076], [7.762, 9.35, 0.993]], "O": [[9.627, 10.174, 6.306], [8.074, 4.6, 1.17], [7.824, 5.895, 3.343], [5.377, 4.002, 1.527], [8.254, 1.396, 1.765], [5.692, 0.328, 7.75], [5.024, 0.224, 2.749], [2.946, 6.015, 7.709], [3.671, 8.543, 2.75], [4.966, 8.202, 7.433], [1.87, 3.564, 8.563], [9.282, 7.92, 10.032], [9.095, 2.081, 8.216], [4.961, 5.645, 3.22], [2.713, 4.76, 0.667], [1.274, 1.532, 6.549], [0.714, 8.057, 4.284], [1.295, 2.463, 4.112], [6.976, 3.437, 3.633], [0.329, 0.04, 3.809], [2.049, 1.461, 0.535], [9.827, 8.683, 2.252], [7.121, 3.441, 9.628], [7.207, 3.843, 6.762], [4.932, 4.311, 6.472], [0.533, 9.966, 8.71], [3.075, 0.866, 8.38], [1.96, 4.792, 2.755], [5.955, 7.574, 4.118], [4.434, 2.521, 9.572], [2.307, 8.739, 6.982], [1.888, 9.278, 0.758], [8.044, 9.655, 8.721]]}}, "notes_on_the_results": {"known_limit": "Over the 6 cells of amorphous Al₅₆B₄₄ oxynitride with 39% N, 6 of the 114 B atoms have only two neighbours. The learned potential's fast quench often leaves such atoms, so boron's coordination here, and the properties that depend on it, needn't be a real glass's."}, "run_times": ["melt and quench on the learned potential PET-MAD-S 1.6 (with VASP's single points, to correct its pressure), 6 runs (97 to 99 atoms): 5,778 to 6,506 s each on 4 vCPUs (AMD EPYC).", "r²SCAN+rVV10 relaxation in VASP, 6 runs (97 to 99 atoms): 263 to 509 s each on 16 vCPUs (AMD EPYC).", "r²SCAN response to a field in VASP, 4 runs (97 atoms): 503 to 1,112 s each on 16 vCPUs (AMD EPYC).", "r²SCAN+rVV10 force constants in VASP, 4 runs (97 atoms): 565 to 1,148 s each on 16 vCPUs (AMD EPYC).", "r²SCAN+rVV10 elastic constants in VASP, 6 runs (97 to 99 atoms): 424 to 934 s each on 16 vCPUs (AMD EPYC, Intel Xeon).", "HSE06 levels in VASP, 4 runs (97 atoms): 76 to 105 s each on 16 vCPUs (AMD EPYC, Intel Xeon).", "r²SCAN optical spectrum in VASP, 4 runs (97 atoms): 336 to 507 s each on 16 vCPUs (AMD EPYC)."]}